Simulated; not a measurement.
{"material": "amorphous Ga₀.₆Hf₀.₄O₁.₇ on Si", "family": "amorphous insulators on silicon, germanium and other cubic channels", "design": {"channel": "Si", "host": "Ga", "guest": "Hf", "share": 0.4, "nitrogen": 0}, "what": "one cell of amorphous Ga₀.₆Hf₀.₄O₁.₇", "formula": "Ga24Hf16O68", "method": "Quenched from the melt with the learned potential PET-MAD, which also gave the vibrations, and relaxed with its cell in r²SCAN (our DFT code). The gap with vibrations is from one snapshot, so its difference from the gap at rest is noisy. A gap is at Γ. It passes over one filled level for every 20 anions, and up to as many empty ones that are spread over fewer than ten atoms. The optical permittivity is from r²SCAN in VASP.", "check_against_measurements": {"summary": "This method failed its check, against internal photoemission from one group on 12 channels and photoemission from seven groups on silicon. Between channels, a change in the insulator's conduction edge over the channel's valence edge was 0.68 eV off (root mean square), where 0.5 was allowed and predicting no change gives 0.70. A change of insulator was 0.69 eV off for electrons, against 0.64, and 0.87 for holes, against 0.92. Without silica, both were about twice as far off as predicting no change. Against internal photoemission, the conduction edges of insulators other than silica lay 0.5 eV too low on silicon, on average, and 0.5 eV too high on germanium. Barriers for holes were 0.7 eV too high on average, and Al₂O₃'s and HfO₂'s on silicon 0.9 to 2.3 eV too high. Nine of the alloy channels weren't compared, SiGe among them. The channel's gap, which the barrier for electrons subtracts, is unchecked, as are the density, the permittivity and the bonds.", "properties": {}}, "caveats": ["By our own rule, a cell is partly crystallised if its cations' strongest Bragg peak is over half a perfect crystal's. Glassy ones have 0.15 to 0.4 of it, and some lie between.", "The hybrid's gaps of these glasses can miss those of real films by about 2 eV either way. Silica's is 9.9 eV against a measured 8.9 (Afanas'ev and Stesmans, 2000)."], "quench_ps": 14.7, "partly_crystallised": false, "density_g_cm3": 6.386, "optical_permittivity_zz": 3.414, "gap_ev": {"r2scan": 3.556, "hse06": 4.678, "dielectric_dependent_pbe0": 5.845, "dielectric_dependent_pbe0_with_vibrations": 5.418}, "cations": {"Ga": {"anions_around": 4.333, "median_bond_angstrom": 1.888}, "Hf": {"anions_around": 5.875, "median_bond_angstrom": 2.095}}, "largest_force_left_ev_angstrom": 0.027, "structure_from_learned_potential": {"lattice_angstrom": [[11.38, 0.0, 0.0], [0.0, 11.38, 0.0], [0.0, 0.0, 11.38]], "sites_fractional": [["O", 0.8132, 0.2489, 0.9942], ["O", 0.9369, 0.3773, 0.1817], ["Ga", 0.5084, 0.7528, 0.2451], ["O", 0.7628, 0.1013, 0.6463], ["O", 0.0947, 0.5471, 0.3247], ["O", 0.6494, 0.9141, 0.5306], ["O", 0.165, 0.5308, 0.798], ["O", 0.1116, 0.4575, 0.0591], ["O", 0.5378, 0.7251, 0.4032], ["Ga", 0.7417, 0.9374, 0.6679], ["O", 0.7682, 0.7735, 0.0462], ["Hf", 0.3983, 0.7246, 0.5289], ["O", 0.8293, 0.2055, 0.385], ["Hf", 0.3303, 0.7403, 0.0275], ["O", 0.273, 0.1027, 0.4542], ["Hf", 0.9819, 0.3293, 0.009], ["O", 0.0302, 0.6642, 0.576], ["Hf", 0.6217, 0.4198, 0.5137], ["Hf", 0.8583, 0.6264, 0.966], ["O", 0.5162, 0.7654, 0.6472], ["O", 0.5131, 0.5683, 0.7931], ["O", 0.3595, 0.5686, 0.9789], ["Hf", 0.9802, 0.8097, 0.4962], ["Ga", 0.8587, 0.775, 0.1903], ["Hf", 0.5267, 0.9949, 0.1416], ["Ga", 0.4364, 0.4606, 0.7079], ["O", 0.3391, 0.3101, 0.0199], ["O", 0.9806, 0.8718, 0.132], ["Hf", 0.7049, 0.8118, 0.401], ["O", 0.5197, 0.4706, 0.3662], ["Ga", 0.0206, 0.0223, 0.6598], ["Ga", 0.0276, 0.5173, 0.1822], ["Hf", 0.2409, 0.1578, 0.0379], ["Ga", 0.0669, 0.446, 0.4599], ["Ga", 0.854, 0.2124, 0.5586], ["O", 0.4632, 0.1002, 0.2634], ["O", 0.1268, 0.2611, 0.9382], ["O", 0.6059, 0.9738, 0.977], ["O", 0.3217, 0.6416, 0.3737], ["Ga", 0.832, 0.5594, 0.5312], ["O", 0.3751, 0.9543, 0.7543], ["O", 0.2238, 0.8133, 0.915], ["Hf", 0.6582, 0.5258, 0.2524], ["Ga", 0.8149, 0.0965, 0.0608], ["O", 0.6168, 0.8817, 0.249], ["O", 0.2609, 0.7324, 0.6585], ["O", 0.1315, 0.8099, 0.3807], ["Ga", 0.6329, 0.6692, 0.7258], ["Ga", 0.1538, 0.6035, 0.6583], ["O", 0.9459, 0.1385, 0.1639], ["Ga", 0.211, 0.9505, 0.4429], ["O", 0.1355, 0.0115, 0.0504], ["O", 0.8997, 0.9136, 0.6214], ["Ga", 0.9462, 0.2521, 0.2854], ["O", 0.508, 0.3353, 0.6285], ["O", 0.4272, 0.5398, 0.566], ["O", 0.7162, 0.8126, 0.7752], ["O", 0.2032, 0.487, 0.5374], ["Hf", 0.5568, 0.5783, 0.9733], ["Ga", 0.1854, 0.6876, 0.2974], ["O", 0.7296, 0.3083, 0.6037], ["O", 0.514, 0.7526, 0.9569], ["O", 0.6868, 0.5549, 0.6178], ["O", 0.7487, 0.4813, 0.4028], ["O", 0.5743, 0.3913, 0.9609], ["O", 0.3234, 0.3076, 0.3814], ["Ga", 0.4894, 0.9382, 0.6207], ["Ga", 0.4834, 0.0225, 0.8679], ["O", 0.0678, 0.2988, 0.3824], ["O", 0.1016, 0.039, 0.3361], ["O", 0.7039, 0.6214, 0.875], ["O", 0.5218, 0.6145, 0.1615], ["O", 0.3498, 0.373, 0.8061], ["Ga", 0.6903, 0.2116, 0.2926], ["O", 0.2135, 0.6926, 0.144], ["Ga", 0.0475, 0.0058, 0.1911], ["Ga", 0.2368, 0.8667, 0.76], ["O", 0.6884, 0.1015, 0.1675], ["Ga", 0.1845, 0.1907, 0.3502], ["O", 0.0986, 0.9622, 0.792], ["Ga", 0.6664, 0.8288, 0.9326], ["O", 0.4096, 0.8489, 0.1561], ["O", 0.8729, 0.8561, 0.3433], ["O", 0.9323, 0.6341, 0.1346], ["O", 0.5923, 0.0018, 0.7387], ["Hf", 0.0239, 0.8977, 0.9494], ["O", 0.8829, 0.0029, 0.952], ["O", 0.5268, 0.1829, 0.8343], ["Hf", 0.3497, 0.4748, 0.4215], ["O", 0.491, 0.0978, 0.5655], ["O", 0.6782, 0.3455, 0.2026], ["O", 0.9353, 0.4399, 0.5443], ["O", 0.9982, 0.1692, 0.6075], ["Hf", 0.2354, 0.4485, 0.9303], ["O", 0.7151, 0.5244, 0.0749], ["O", 0.594, 0.2526, 0.4154], ["Ga", 0.4538, 0.299, 0.912], ["O", 0.1987, 0.2018, 0.1919], ["O", 0.1133, 0.9241, 0.5676], ["Ga", 0.7101, 0.3617, 0.0439], ["O", 0.3974, 0.0627, 0.0091], ["O", 0.8173, 0.7168, 0.5087], ["O", 0.3652, 0.8922, 0.4951], ["Hf", 0.4345, 0.1703, 0.4146], ["O", 0.9091, 0.4591, 0.9304], ["O", 0.9684, 0.7411, 0.9006], ["Hf", 0.605, 0.1807, 0.6712], ["O", 0.7388, 0.6803, 0.2719]]}, "structure_after_r2scan": {"lattice_angstrom": [[11.311, 0.103, -0.072], [0.103, 11.525, -0.092], [-0.072, -0.092, 11.206]], "sites_fractional": [["O", 0.8079, 0.2463, 0.9921], ["O", 0.9367, 0.3721, 0.1785], ["Ga", 0.5103, 0.7563, 0.243], ["O", 0.7632, 0.1013, 0.6464], ["O", 0.1056, 0.5416, 0.3215], ["O", 0.6501, 0.9136, 0.5323], ["O", 0.1632, 0.5426, 0.8019], ["O", 0.1126, 0.4451, 0.0546], ["O", 0.5422, 0.7236, 0.4016], ["Ga", 0.7433, 0.9387, 0.6728], ["O", 0.7694, 0.7662, 0.0467], ["Hf", 0.4005, 0.7249, 0.5273], ["O", 0.8293, 0.2073, 0.3862], ["Hf", 0.3325, 0.7474, 0.0251], ["O", 0.2752, 0.1049, 0.4583], ["Hf", 0.9762, 0.3258, 0.9993], ["O", 0.0351, 0.6667, 0.5738], ["Hf", 0.6213, 0.4217, 0.5153], ["Hf", 0.8644, 0.6233, 0.9606], ["O", 0.5179, 0.7679, 0.6481], ["O", 0.5116, 0.5711, 0.7902], ["O", 0.3641, 0.5755, 0.9808], ["Hf", 0.983, 0.8112, 0.4996], ["Ga", 0.8618, 0.7689, 0.1908], ["Hf", 0.5248, 0.9968, 0.1436], ["Ga", 0.4344, 0.4631, 0.7048], ["O", 0.3215, 0.3072, 0.0115], ["O", 0.9819, 0.8649, 0.1344], ["Hf", 0.7069, 0.8102, 0.4019], ["O", 0.5193, 0.469, 0.3608], ["Ga", 0.0209, 0.0258, 0.6652], ["Ga", 0.0294, 0.5069, 0.1805], ["Hf", 0.2304, 0.1513, 0.0364], ["Ga", 0.0713, 0.4465, 0.4621], ["Ga", 0.8524, 0.2109, 0.5602], ["O", 0.4599, 0.1024, 0.2658], ["O", 0.1032, 0.2284, 0.9355], ["O", 0.6058, 0.974, 0.9791], ["O", 0.3227, 0.6445, 0.3697], ["Ga", 0.8333, 0.562, 0.5328], ["O", 0.3745, 0.9567, 0.7507], ["O", 0.2247, 0.8145, 0.9083], ["Hf", 0.6597, 0.5261, 0.2522], ["Ga", 0.812, 0.0952, 0.0598], ["O", 0.6189, 0.8818, 0.248], ["O", 0.2651, 0.733, 0.6558], ["O", 0.131, 0.8108, 0.3821], ["Ga", 0.6333, 0.6717, 0.7257], ["Ga", 0.1591, 0.6077, 0.6581], ["O", 0.9396, 0.1296, 0.1696], ["Ga", 0.2129, 0.9537, 0.446], ["O", 0.1374, 0.0014, 0.059], ["O", 0.9029, 0.9155, 0.6264], ["Ga", 0.9457, 0.2505, 0.2845], ["O", 0.5061, 0.3355, 0.6273], ["O", 0.4339, 0.5395, 0.5597], ["O", 0.7179, 0.8134, 0.7772], ["O", 0.2094, 0.4893, 0.5399], ["Hf", 0.5608, 0.5802, 0.971], ["Ga", 0.1833, 0.6893, 0.2932], ["O", 0.7297, 0.3093, 0.6082], ["O", 0.516, 0.7542, 0.9575], ["O", 0.689, 0.5566, 0.6185], ["O", 0.7495, 0.4803, 0.4046], ["O", 0.5632, 0.3937, 0.9638], ["O", 0.319, 0.3114, 0.3824], ["Ga", 0.4914, 0.94, 0.6182], ["Ga", 0.4824, 0.0247, 0.8674], ["O", 0.0659, 0.2994, 0.3861], ["O", 0.1019, 0.0387, 0.3416], ["O", 0.7066, 0.6194, 0.8717], ["O", 0.5251, 0.618, 0.1603], ["O", 0.3455, 0.3819, 0.8039], ["Ga", 0.6888, 0.2133, 0.293], ["O", 0.2141, 0.6956, 0.1381], ["Ga", 0.044, 0.9991, 0.1964], ["Ga", 0.2344, 0.8727, 0.7522], ["O", 0.684, 0.103, 0.1673], ["Ga", 0.1833, 0.1902, 0.3532], ["O", 0.0975, 0.9676, 0.7994], ["Ga", 0.6681, 0.8303, 0.9355], ["O", 0.4076, 0.8534, 0.1583], ["O", 0.8751, 0.8538, 0.346], ["O", 0.9386, 0.6282, 0.1328], ["O", 0.5943, 0.0051, 0.7403], ["Hf", 0.0241, 0.8934, 0.9509], ["O", 0.8784, 0.9959, 0.9528], ["O", 0.5218, 0.1842, 0.836], ["Hf", 0.3487, 0.4782, 0.4127], ["O", 0.4932, 0.0988, 0.5651], ["O", 0.6769, 0.3456, 0.2036], ["O", 0.9408, 0.4468, 0.5484], ["O", 0.9984, 0.1687, 0.6092], ["Hf", 0.2408, 0.4639, 0.9326], ["O", 0.7178, 0.5191, 0.0727], ["O", 0.5937, 0.2541, 0.4178], ["Ga", 0.4444, 0.2998, 0.9116], ["O", 0.1902, 0.2018, 0.1922], ["O", 0.122, 0.9247, 0.5774], ["Ga", 0.7032, 0.3587, 0.0428], ["O", 0.3939, 0.0616, 0.009], ["O", 0.8201, 0.7179, 0.5125], ["O", 0.3673, 0.891, 0.4919], ["Hf", 0.4329, 0.1772, 0.4177], ["O", 0.9112, 0.4579, 0.9175], ["O", 0.9711, 0.7383, 0.8977], ["Hf", 0.6056, 0.1829, 0.6734], ["O", 0.7445, 0.6769, 0.2729]]}, "run_times": ["r²SCAN and HSE06 on the channel's crystal in our DFT code (8 atoms): 26 s on 16 vCPUs (Intel Xeon).", "melt, quench and vibrations of the glass with PET-MAD, 6 runs (108 atoms): 5,828 to 6,264 s each on 4 vCPUs (AMD EPYC).", "r²SCAN relaxation of the glass in our DFT code, 6 runs (108 atoms): 236 to 1,474 s each on 16 vCPUs (AMD EPYC, Intel Xeon).", "levels of the glass in our DFT code, once with HSE06 and twice with dielectric-dependent PBE0, 6 runs (108 atoms): 441 to 980 s each on 16 vCPUs (AMD EPYC, Intel Xeon).", "melt and quench of the insulator on the channel with PET-MAD, 10 runs (231 atoms): 1,062 to 1,667 s each on 16 vCPUs (AMD EPYC).", "r²SCAN relaxation of the stack in our DFT code, 10 runs (231 atoms): 153 to 307 s each on 16 vCPUs (AMD EPYC, Intel Xeon)."]}